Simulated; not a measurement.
{"formula": "RbVF4·2H2O", "space_group": "C2/c", "property": "electronic permittivity and Born charges", "method": {"name": "HSE06 perturbation theory, with the ions held, on the structure from r²SCAN+U (U = 1 eV on V), in its magnetic order", "program": "dft", "known_error": "In our tests of HSE06 on 15 magnetic insulators, beside four in which it gave no value or didn't finish, the electronic permittivity was typically 6% from the measured one, and no crystal's mean error was much over 10%, except in two compounds of Eu, whose values were 20 and 51% too high, but no tested crystal was molecular or hydrogen-bonded."}, "notes": ["The indices and the reflectance, at normal incidence, hold well below the gap and above the vibrations, and the polarisability is by Clausius and Mossotti's relation. A single permittivity is a mean over directions, and the single index and the reflectance follow from the mean electronic permittivity. The principal indices are listed lowest first, and the birefringence is their spread.", "Tensors have x along a and y in the plane of a and b, and a Born tensor is that of the atom at its site's listed position, with a row for each direction of the field. An element's sites are numbered in the structure's order.", "The structure's stability wasn't tested in HSE06.", "The remaining notes are on the crystal's structure and ground state.", "In our tests on five chlorides and bromides, the gap in r²SCAN with a U was up to 1.5 eV too narrow. We have tested no fluoride, whose gap may be several eV too narrow.", "r²SCAN+U can choose the wrong magnetic order, or give one to a crystal that really has none."], "caution": "The crystal's structure or ground state is in some doubt; see the notes after the results.", "structure": {"cell": {"a": 11.961, "b": 6.289, "c": 9.123, "beta": 124.83}, "sites": [["Rb", "4e", 0, 0.2208, 0.25], ["V", "4c", 0.25, 0.25, 0], ["O", "8f", 0.1291, 0.3667, 0.7402], ["H", "8f", 0.0483, 0.2819, 0.6523], ["H", "8f", 0.177, 0.4063, 0.6846], ["F", "8f", 0.0905, 0.1613, 0.9846], ["F", "8f", 0.2388, 0.4733, 0.5787]], "relaxed_in": "r²SCAN+U (U = 1 eV on V)", "starting_structure": "a calculated one from the Materials Project"}, "values": {"electronic_permittivity": 2.11, "refractive_index": 1.45, "principal_refractive_indices": [1.442, 1.442, 1.475], "birefringence": 0.033, "reflectance_below_the_gap": 0.034, "electronic_polarisability_Å3_per_formula_unit": 9.09, "electronic_permittivity_tensor": [[2.17, 0, 0.02], [0, 2.08, 0], [0.02, 0, 2.08]], "born_charges_e": [{"site": "Rb", "mean": 1.23, "tensor": [[1.23, 0, 0.07], [0, 1.32, 0], [0.07, 0, 1.15]]}, {"site": "V", "mean": 3.11, "tensor": [[3.34, -0.14, 0.01], [-0.09, 3.24, 0.14], [0.16, 0.37, 2.76]]}, {"site": "O", "mean": -1.14, "tensor": [[-1.16, -0.22, -0.1], [-0.23, -0.89, 0.21], [0, 0.14, -1.36]]}, {"site": "H1", "mean": 0.64, "tensor": [[0.77, 0.32, 0.47], [0.2, 0.49, 0.23], [0.42, 0.32, 0.67]]}, {"site": "H2", "mean": 0.68, "tensor": [[1.02, 0.26, -0.39], [0.4, 0.48, -0.23], [-0.48, -0.19, 0.52]]}, {"site": "F1", "mean": -1.17, "tensor": [[-1.76, -0.09, -0.25], [-0.09, -0.85, 0.05], [-0.3, 0.04, -0.89]]}, {"site": "F2", "mean": -1.19, "tensor": [[-1.16, -0.4, 0.23], [-0.4, -1.51, 0.37], [0.24, 0.41, -0.9]]}]}, "ground_state": {"method": "r²SCAN+U", "program": "dft", "energy_above_hull_meV_per_atom": 0, "magnetic_order": "ferromagnetic", "kind_of_order_is_decided_in_this_method": false}, "notes_on_the_results": {"notes": ["The remaining notes are on the crystal's structure and ground state.", "The magnetic order is undecided, since the lowest states are too close to rank with confidence."]}, "run_times": {"this_property": ["HSE06 single point (24 atoms, 18 k-points, spin-polarised): 2.7 min on 16 vCPUs (Intel Xeon).", "HSE06 DFPT permittivity and Born charges with their ground state (24 atoms, 18 k-points, further k-points of its own for the field's response, spin-polarised): 2.2 min on 32 vCPUs (Intel Xeon).", "Together these used 1.9 vCPU-hours."]}}